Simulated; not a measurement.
{"formula": "SrPb2I6", "space_group": "C2/m", "property": "spin–orbit splittings at the band edges", "method": {"name": "r²SCAN with spin–orbit coupling", "program": "dft", "known_error": "In our tests on 11 semiconductors with no atom heavier than tellurium, r²SCAN's split-off energies were typically 5% under the measured ones (in Carrier and Wei, arXiv:cond-mat/0403409), while its gaps are usually too narrow, and its spin splittings have had only one test against measurement (Sakano et al., arXiv:1205.3005)."}, "notes": ["The bands, and so the gap, were made self-consistent with spin–orbit coupling, with no atom moved.", "The crystal has an inversion, which with time reversal keeps every level twofold, so no band's spins are split.", "Coordinates of k are in the reciprocal axes of the conventional cell.", "The remaining notes are on the crystal's structure and ground state.", "Without spin–orbit coupling, the gap in r²SCAN+rVV10 of a halide of Tl or Pb is typically about 10% too narrow.", "With spin–orbit coupling a gap in r²SCAN+rVV10 is usually too narrow, so it needn't be nearer the real one than the gap without."], "structure": {"cell": {"a": 19.399, "b": 4.63, "c": 8.84, "beta": 99.12}, "sites": [["Sr", "2a", 0, 0, 0], ["Pb", "4i", 0.3324, 0, 0.6629], ["I", "4i", 0.171, 0, 0.0819], ["I", "4i", 0.1636, 0, 0.5928], ["I", "4i", 0.501, 0, 0.7398]], "relaxed_in": "r²SCAN+rVV10", "starting_structure": "a calculated one from the Alexandria database"}, "values": {"r²SCAN_gap_without_the_coupling_eV": 3.07, "r²SCAN_gap_with_the_coupling_eV": 2.3, "valence_top_at": "near k = (0.83, 0, 0.29)", "conduction_bottom_at": "near k = (0.67, 0, −0.42)", "valence_spin_splitting_meV": 0, "valence_spin_splitting_coefficient_α_eV_Å": 0, "conduction_spin_splitting_meV": 0, "conduction_spin_splitting_coefficient_α_eV_Å": 0}, "ground_state": {"method": "r²SCAN+rVV10", "program": "dft", "energy_above_hull_meV_per_atom": 6, "magnetic_order": "none"}, "notes_on_the_results": {"notes": ["Without the coupling, neither edge is a threefold level that lies clear of the other bands, so no split-off energy is given."]}, "run_times": {"this_property": ["r²SCAN single point, 2 runs (9 atoms): 11 s (25 k-points) and 29 s (120 k-points) on 4 vCPUs (Intel Xeon).", "r²SCAN single point with band energies (9 atoms, 25 k-points, bands at 80 k-points): 18 s on 16 vCPUs (Intel Xeon).", "r²SCAN single point with band energies, 2 runs (9 atoms, 25 k-points): 17 s (bands at 10 k-points) and 40 s (bands at 47 k-points) on 4 vCPUs (Intel Xeon).", "r²SCAN+SOC single point with band energies (9 atoms, 25 k-points, with a search for the band edges over many further k-points): 25 s on 16 vCPUs (Intel Xeon).", "Together these used 18 vCPU-minutes."]}}